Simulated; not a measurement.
{"formula": "MnFe2O4", "space_group": "Fd-3m", "property": "relaxed structure and ground state", "method": {"name": "rev-vdW-DF2", "program": "VASP 6.6.1", "in_general": "The crystal is relaxed with density functional theory in VASP, a plane-wave PAW code, using rev-vdW-DF2, a nonlocal van der Waals functional, with spin. DFT starts from a learned potential's guess (PET-MAD or PET-OMat) where that lies near the starting structure, and from the starting structure too where the guess goes far. A few collinear magnetic orders are tried wherever a moment survives, and the relaxation keeps the starting symmetry unless such an order lowers it. All this is at 0 K, for perfectly ordered crystals, without zero-point energy, spin–orbit coupling or a Hubbard U. VASP gives the energies, forces and stresses, and our own optimiser moves the atoms and the cell, with the stress corrected for the finite cutoff.", "caveats": ["This functional's exchange is a GGA's, which makes a magnetic insulator's gap far too narrow, or closes it. In our test rev-vdW-DF2 gave NiCl₂ 1.0 eV, where HSE06 gave 4.2.", "The ground state's runs didn't search the filling of the open d or f shell, so a state of lower energy, perhaps with a gap, may have been missed.", "It is calculated as a normal spinel, with all the Mn on the tetrahedral sites. Real samples are partly inverted."]}, "notes": ["This functional's exchange is a GGA's, which makes a magnetic insulator's gap far too narrow, or closes it. In our test rev-vdW-DF2 gave NiCl₂ 1.0 eV, where HSE06 gave 4.2."], "values": {"volume_Å3_per_atom": 10.54, "density_g_per_cm3": 5.19, "formation_energy_eV_per_atom": -1.471, "band_gap_eV": 0.0, "magnetic_order": "ferrimagnetic", "net_spin_moment_μB_per_formula_unit": 5.0, "largest_atomic_spin_moment_μB": 3.56}, "structure": {"origin_choice": 2, "cell": {"a": 8.388}, "sites": [["Mn", "8a", 0.125, 0.125, 0.125], ["Fe", "16d", 0.5, 0.5, 0.5], ["O", "32e", 0.2549, 0.2549, 0.2549]], "relaxed_in": "rev-vdW-DF2", "starting_structure": "a measured one from the Crystallography Open Database", "before_relaxation": {"space_group": "Fd-3m", "origin_choice": 2, "cell": {"a": 8.498}, "sites": [["Mn", "8a", 0.125, 0.125, 0.125], ["Fe", "16d", 0.5, 0.5, 0.5], ["O", "32e", 0.2639, 0.2639, 0.2639]]}}, "measured": ["The calculation began from the structure of COD 1528316 (Antic et al., The Journal of Physical Chemistry B, 2004)."], "notes_on_the_results": {"notes": ["Relaxed MnFe₂O₄: space group Fd-3m, 14 atoms in the primitive cell, 10.54 Å³ per atom, 5.19 g/cm³", "Neighbours: Mn has 4 O at 1.89 Å [MnO₄ tetrahedron]. Fe has 6 O at 2.06 Å [FeO₆ octahedron]. O has 1 Mn at 1.89 Å and 3 Fe at 2.06 Å. The shortest Fe–Fe distance is 2.97 Å, Mn–Fe 3.48 Å and Mn–Mn 3.63 Å.", "Formation energy: −1.471 eV per atom, from antiferromagnetic γ-Mn (space group I4/mmm, not its usual form), ferromagnetic bcc Fe (space group Im-3m) and O₂ molecules.", "Magnetism: ferrimagnetic, with a net moment of 5.00 μB per formula unit (μ₀M = 0.790 T). Spins are parallel out to 2.97 Å, and opposed in all of the Fe–Mn pairs at 3.48 Å and in none of the Mn–Mn pairs at 3.63 Å. The moments within atomic spheres, whose radii are about 0.4 of each atom's shortest bond and so grow with it, are Mn −2.98, Fe 3.56, O 0.22 μB.", "This is the lowest state found from 30 collinear starts. On one structure close to the final one, rougher runs with fewer k-points give the states these energies in meV per Mn or Fe atom, by the share of pairs that are opposed: this order (none of Fe–Fe at 2.97 Å, all of Fe–Mn at 3.48 Å and none of Mn–Mn at 3.63 Å), −337; 2/3 of Fe–Fe at 2.97 Å, half of Fe–Mn at 3.48 Å and half of Mn–Mn at 3.63 Å, −159; 2/3 of Fe–Fe at 2.97 Å, half of Fe–Mn at 3.48 Å and all of Mn–Mn at 3.63 Å, −151; parallel, 0. With each relaxed and with the full k-points, this state lies 124 meV per Mn or Fe atom below parallel spins. The list leaves out further states, from −146 up.", "The Mn and Fe ions lie on a symmetry axis with their d level partly filled. Uniform strains that split it led to no clearly lower state, but no run started from a Jahn–Teller distortion that alternates from ion to ion. So rev-vdW-DF2 could have missed a gap that needs such a distortion, or an order of the orbitals or charges.", "Band gap (rev-vdW-DF2): none, as the valence and conduction bands overlap, by at least 0.11 eV. The density of states at the Fermi level, averaged over about 0.1 eV, is 0.26 per eV per atom. Its spin polarisation is 100%, in favour of the minority spin. It is a half-metal: the majority spin has a gap of 2.10 eV, with the Fermi level 0.19 eV above the gap's lower edge."]}, "run_times": {"this_calculation": ["VASP, rev-vdW-DF2 single point, 33 runs (14 atoms, spin-polarised): from 44 s (3×3×3 k-mesh, light settings) to 50 min (4×4×4 k-mesh, light settings) on 16 vCPUs, summing to 3.1 h.", "VASP, rev-vdW-DF2 single point, 3 runs (28 atoms, 64 k-points, spin-polarised, light settings): 9.9 to 93 min each on 32 vCPUs, summing to 2.0 h.", "The learned potential PET-OMat, finite-difference Hessian to precondition DFT's relaxation, 6 runs (14 atoms): 8 to 17 s each on 4 vCPUs, summing to 80 s.", "VASP, rev-vdW-DF2 relaxation, 6 runs (14 atoms, 5×5×5 k-mesh, spin-polarised): from 7.9 min (5 steps) to 40 min (13 steps) on 16 vCPUs, summing to 2.2 h.", "VASP, rev-vdW-DF2 single point with band energies (14 atoms, 7×7×7 k-mesh, bands at 194 k-points, spin-polarised): 20 min on 16 vCPUs (Intel Xeon).", "Together these used 155 vCPU-hours."]}}